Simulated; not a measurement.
{"formula": "CaMg2BiP", "space_group": "P3m1", "property": "orbital make-up of the electronic states", "method": {"name": "r²SCAN+rVV10, with Löwdin's projections of the states", "program": "our DFT code", "known_error": "In our tests on 61 crystals, our DFT code and VASP agreed within 0.05 eV on a centre and 1 point on a share nine times in ten, but another choice of orbitals often changes a share by 10 to 60% of itself, and typically moves a centre by 0.1 eV, or by 0.3 for an early metal's d and 0.7 for a metal's p."}, "notes": ["Our DFT code projects the states on free atoms' orbitals, made orthogonal by Löwdin's method, and our own script averages over energy, so counts and shares are approximate.", "A shell's centre is the mean energy of the middle 80% of its filled states, over all its element's atoms, and its marks are the means around their 10% and 90% points. Its count includes its share of the bonds, so a formally empty shell has one too.", "Energies are from the valence-band top, and states are counted down to −17 eV. A shell may have gaps between its marks, so its centre is a mean and needn't be a level. Weight in a distant band can pull a mark far out, and the centre too.", "The shares of the highest filled and the lowest empty state are means over any states that are degenerate with them. Those within 0.3 eV can differ, since a flatter band nearby can outweigh that state.", "The empty d shell of Ca is projected on for the shares, and not for the counts.", "The d shell of Ca is wide enough to take in part of the neighbours' states, so its weight in the filled states can be too high.", "These states are calculated without spin–orbit coupling, which would split Bi 6p, and could mix or swap the make-up of the band edges.", "The remaining notes are on the crystal's structure and ground state.", "Without spin–orbit coupling, the gap in r²SCAN+rVV10 of a compound of Pb, Bi or Po can be far wider than the real one, as it is in PbTe and Bi₂Te₃.", "With spin–orbit coupling a gap in r²SCAN+rVV10 is usually too narrow, so it needn't be nearer the real one than the gap without."], "caution": "Some of these results are doubtful; see the notes after them.", "structure": {"cell": {"a": 4.475, "c": 7.311}, "sites": [["Ca", "1a", 0, 0, 0], ["Mg", "1b", "1/3", "2/3", 0.3309], ["Mg", "1c", "2/3", "1/3", 0.5899], ["Bi", "1b", "1/3", "2/3", 0.7403], ["P", "1c", "2/3", "1/3", 0.2336]], "relaxed_in": "r²SCAN+rVV10", "starting_structure": "a calculated one from the Open Quantum Materials Database"}, "values": {"filled_shells": {"Bi 6s": {"electrons_per_atom": 1.8, "centre_eV": -10.7, "lower_mark_eV": -11.1, "upper_mark_eV": -8.9}, "Bi 6p": {"electrons_per_atom": 5.0, "centre_eV": -2.05, "lower_mark_eV": -4.0, "upper_mark_eV": -0.8}, "P 3p": {"electrons_per_atom": 5.0, "centre_eV": -2.77, "lower_mark_eV": -4.2, "upper_mark_eV": -1.5}}, "shares_within_0.3_eV_of_the_valence_band_top_percent": {"Bi 6p": 80, "Ca 3d": 8, "P 3p": 8, "the rest": 4}, "shares_within_0.3_eV_of_the_conduction_band_bottom_percent": {"Ca 3d": 46, "P 3p": 4, "Bi 6p": 1, "the rest": 48}, "shares_of_the_highest_filled_state_percent": {"Bi 6p": 82, "P 3p": 11, "Ca 3d": 5, "the rest": 3}, "shares_of_the_lowest_empty_state_percent": {"Ca 3d": 49, "P 3p": 4, "Bi 6p": 1, "the rest": 46}}, "ground_state": {"method": "r²SCAN+rVV10", "program": "our DFT code", "energy_above_hull_meV_per_atom": 65, "magnetic_order": "none"}, "notes_on_the_results": {"notes": ["The rest of the states lies in shells that aren't named, such as most elements' outer s, or in no orbital, as between the atoms. At the conduction-band bottom it is so large that the named shells are a poor description. Most metals' empty p shells aren't projected on, so their neighbours' counts and shares take in part of that weight."]}, "run_times": {"this_property": ["Our DFT code, r²SCAN+rVV10 single point with density of states, 2 runs (5 atoms, 196 k-points, 1,568-point k-mesh for the density of states): 10 s each on 16 vCPUs (AMD EPYC).", "Of these, the runs added for the analysis of the shells (methods run: r²SCAN+rVV10) used 2.7 vCPU-minutes.", "Of these, the runs added for the analysis of the band edges (methods run: r²SCAN+rVV10) used 2.7 vCPU-minutes.", "A calculation may also rest on runs that weren't added for it."]}}